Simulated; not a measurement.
{"step": "SiCl3F* → SiCl2F* + Cl*", "face": "NiSi(010)", "about": "Part of a network of reactions for the thermal atomic layer deposition of NiSi on itself. The slab was cut from the crystal at rev-vdW-DF2's lattice (a = 5.156, b = 3.364, c = 5.600 Å), and is 6.7 Å thick, with its lowest 40% of atoms held and Ni and Si outermost. In rev-vdW-DF2 its surface energy is 16% above that of the lowest face that was tried, (111), at chemical potentials midway between those of the film's equilibria with its two neighbouring solids. In rev-vdW-DF2's tests of this slab with Cl, CO and an adatom, a finer k-mesh than the energies' moved an energy of adsorption by up to 0.01 eV (0.9%), a wider cell (where the site was the same) by 0.05 eV (3.9%), and more held layers by 0.03 eV (2.3%), where the percentages are of those energies' mean size. Large adsorbates in the wide cell also shift the top atoms sideways, by up to 0.5 Å, which those tests don't cover. ", "method": "Plane-wave PAW DFT in our DFT code. rev-vdW-DF2 made the structures and vibrations, from starts that learned potentials proposed, and r²SCAN+rVV10, optB88-vdW and RPBE are single points on those structures. optB88-vdW is close kin to rev-vdW-DF2, so their agreement shows little, and RPBE has no dispersion, so it binds large fragments too weakly. A star marks what is adsorbed. Each fragment is alone in its cell on a clean face, where a film that grows is crowded and rough. Energies are electronic, with no zero-point energy unless they say so. The slab is Ni40Si40, with its lowest 32 atoms held, in a cell of 1.16 nm² by 25 Å, with a dipole correction. Its k-mesh is 2×2 shifted for structures and 3×3 shifted for energies, which are extrapolated from a Gaussian smearing of 0.2 eV. Each energy had a search for lower electronic states. rev-vdW-DF2's also tested for a magnet, and the other methods have spin only where it found one. Wavenumbers are with the slab held still, so by the reduced mass the stretch of a bond to one of its atoms is too low, by up to about half where that atom is much the lighter. Reactants and products are each at their lowest found, and apart, from runs that aren't among those timed here. For a metal complex that any cycle doses, a whole silane, H2, O2, O3 and N2O, that is only among the forms in which it lands from the gas. Free molecules and solids were relaxed in rev-vdW-DF2 too, in cells and meshes of their own, and each method has one cutoff for them and the slab. Atoms count as bonded within 1.22 times the sum of their covalent radii plus 0.1 Å, and hollows of different stacking aren't told apart.", "search": "The learned potential PET-MAD began 18 scans and 40 guesses with the bonds half made, and refined the lowest, which it also tried at 24 other places. Another learned potential climbed from 32 copies of the lowest tops. DFT tried 3 of the lowest paths, and a lower one may exist. Moves between sites and conformers are taken to be faster than the step. One calculator jumped between all these structures, which is the likely cause of any warning on its trajectory's energy.", "known_errors": ["Against 15 barriers of small molecules on Ru, Rh, Ir and NiAl, derived from measurements (three are those of functionals that match molecular beams, one of them RPBE), the mean absolute error was 0.41 eV (46% of the mean size) in rev-vdW-DF2, 0.50 (55%) in r²SCAN+rVV10, 0.35 (39%) in optB88-vdW and 0.16 (18%) in RPBE. On average rev-vdW-DF2 put the 7 from the gas 0.56 eV (77%) too low, the 5 splittings on the surface 0.29 eV (31%) too low and the 3 recombinations 0.28 eV (22%) too high. In rev-vdW-DF2, 29 differences between them of over 0.2 eV (0.87 on average) were 58% off, and 86% had the right sign. So rev-vdW-DF2 missed our pass mark (0.2 eV and 25%, with differences under 50% off and 85% right in sign). RPBE met it. Trends between faces are barely tested. No measured case had a halogen, a precursor or a large ligand, or was on Mo or a silicide.", "A random 162 steps were searched again on PET-MAD alone, about three times as hard and from another seed. In rev-vdW-DF2 its top was over 0.1 eV lower (about 14% of a typical barrier) in 24, and that much higher in 11. Only 10 of the lower ones were converged saddles that lead to the products, and those were at most 0.5 eV lower.", "As a test of the program alone, VASP made r²SCAN+rVV10 single points on the same structures for 1099 steps of smaller fragments without spin. Its barriers differed from our DFT code's by a mean 0.004 eV (0.6% of their mean size), and by at most 0.03."], "outcome": "The top is a saddle that was converged on DFT's forces, with a negative curvature along its mode. DFT relaxations from its two sides gave the structures before and after it. Those could stop at 0.05 eV/Å, so either may be a shelf and no true minimum.", "top_above_the_reactants_eV": {"rev-vdW-DF2": 0.6, "r²SCAN+rVV10": 0.62, "optB88-vdW": 0.64, "RPBE": 0.9, "range": "0.30 eV, 43% of their mean size (0.04 eV without RPBE)"}, "top_above_the_free_molecule_eV": {"rev-vdW-DF2": 0.22, "r²SCAN+rVV10": 0.18, "optB88-vdW": 0.16, "RPBE": 1.16, "range": "1.00 eV, 233% of their mean size (0.06 eV without RPBE)", "signs": "agree"}, "reaction_energy_eV": {"rev-vdW-DF2": -1.14, "r²SCAN+rVV10": -1.34, "optB88-vdW": -1.09, "RPBE": -0.73, "range": "0.61 eV, 57% of their mean size (0.25 eV without RPBE)", "signs": "agree"}, "rates": {"about": "By transition-state theory, at kT/h over the highest in free energy of the top and the two sides, with no tunnelling, diffusion or count of equivalent paths. Where two fragments meet, a constant is per site, and is to be multiplied by both coverages. The adsorbate's atoms vibrate harmonically on a rigid slab, with imaginary modes and those under 50 cm⁻¹ raised to that, which understates the entropy of what is loosely bound.", "°C": [200, 300, 400], "forward": {"rev-vdW-DF2_zero_point_change_to_the_top_eV": -0.02, "rev-vdW-DF2_prefactor_over_the_top_at_300_°C_per_s": "9.7e+11", "log10_rate_constant_per_s": {"rev-vdW-DF2": [5.8, 6.9, 7.7], "r²SCAN+rVV10": [5.6, 6.8, 7.5], "optB88-vdW": [5.3, 6.5, 7.4], "RPBE": [2.6, 4.3, 5.5], "range": [3.2, 2.6, 2.2], "range_without_RPBE": [0.5, 0.4, 0.3]}}, "backward": {"rev-vdW-DF2_zero_point_change_to_the_top_eV": 0.0, "rev-vdW-DF2_prefactor_over_the_top_at_300_°C_per_s": "2.1e+12", "log10_rate_constant_per_s": {"rev-vdW-DF2": [-6.3, -3.0, -0.7], "r²SCAN+rVV10": [-8.5, -4.9, -2.3], "optB88-vdW": [-6.1, -2.9, -0.6], "RPBE": [-5.0, -2.0, 0.2], "range": [3.5, 2.9, 2.5], "range_without_RPBE": [2.4, 2.0, 1.7]}}, "from_the_gas": {"about": "Of an ideal gas that is trapped at every collision, and then either leaves or takes this step, on 15 sites a nm².", "collisions_per_site_and_s_at_10_Pa": [6500.0, 5900.0, 5500.0], "log10_chance_per_collision": {"rev-vdW-DF2": [-6.9, -6.3, -5.8], "r²SCAN+rVV10": [-6.4, -5.9, -5.5], "optB88-vdW": [-6.2, -5.7, -5.3], "RPBE": [-16.8, -14.5, -12.8], "range": [10.6, 8.8, 7.5], "range_without_RPBE": [0.7, 0.6, 0.5]}}}, "in_rev-vdW-DF2": {"apart": {"SiCl3F*": "no bond to the slab", "Cl*": "Cl to 1 Si", "SiCl2F*": "Si to 1 Si; Cl to 1 Ni"}, "along_the_path": {"before": {"eV_against_the_top_on_the_structures_mesh": -0.53, "parting_Si2–Cl5_Å": 2.03, "bonded": "no bond to the slab"}, "top": {"eV_against_the_top_on_the_structures_mesh": 0.0, "parting_Si2–Cl5_Å": 2.14, "bonded": "Si to 1 Ni; Cl to 1 Ni"}, "after": {"eV_against_the_top_on_the_structures_mesh": -1.45, "parting_Si2–Cl5_Å": 4.91, "bonded": "Si to 2 Ni; Cl to 1 Ni; Cl to 1 Si"}}, "at_the_top": {"bonds_to_the_slab_Å": {"Si2–Ni(s)": [2.82], "Cl5–Ni(s)": [2.45]}, "own_bonds_Å": {"F1–Si2": 1.62, "Si2–Cl3": 2.05, "Si2–Cl4": 2.05, "Si2–Cl5": 2.14}, "bader_charge_e": -0.23, "bader_charges_e": {"F1": -0.89, "Si2": 2.8, "Cl3": -0.72, "Cl4": -0.72, "Cl5": -0.7}, "work_function_eV": {"clean": 5.01, "with_it": 5.09}, "d_band_centre_of_the_bonded_atoms_when_clean_eV": -1.77, "largest_move_of_a_slab_atom_Å": 0.24, "wavenumbers_cm-1": "101i 15 34 37 52 120 149 163 174 241 250 374 481 571 779", "structure_Å": "F1 0.00 0.00 2.09; Si2 1.01 1.06 2.79; Cl3 2.02 -0.18 4.07; Cl4 -0.30 2.30 3.77; Cl5 2.59 2.43 2.31; Ni(s) 1.76 1.65 0.14"}}, "notes": ["SiCl3F* is taken as it lands from the gas, with no full bond from its Si to the slab. A form with one may be much lower, and may be the one in which it lands on another face.", "In RPBE the reactant lies above the free molecule at this structure, so that method's rates here mean little."], "run_times": ["a search for a fragment's poses with the learned potential PET-MAD (85 atoms): 613 s on 16 vCPUs (AMD EPYC).", "a search for a step's saddles with the learned potential PET-MAD (85 atoms): 1,907 s on 16 vCPUs (Intel Xeon).", "rev-vdW-DF2 search for a saddle and its ends in our DFT code, with the learned potential PET-MAD choosing the steps, 2 runs (85 atoms): 1,029 to 1,599 s each on 16 vCPUs (Intel Xeon).", "rev-vdW-DF2 relaxation of a slab in our DFT code (80 atoms): 40 s on 16 vCPUs (Intel Xeon).", "rev-vdW-DF2 single point on a slab in our DFT code, with a search for lower electronic states, 3 runs (80 to 85 atoms): 38 to 547 s each on 16 vCPUs (Intel Xeon).", "r²SCAN+rVV10 single point on a slab in our DFT code, with a search for lower electronic states, 2 runs (80 to 85 atoms): 306 to 477 s each on 16 vCPUs (Intel Xeon).", "optB88-vdW single point on a slab in our DFT code, with a search for lower electronic states, 2 runs (80 to 85 atoms): 35 to 52 s each on 16 vCPUs (AMD EPYC, Intel Xeon).", "RPBE single point on a slab in our DFT code, with a search for lower electronic states, 2 runs (80 to 85 atoms): 28 to 81 s each on 16 vCPUs (AMD EPYC, Intel Xeon).", "searches for saddles and their ends with a learned potential, and not DFT (85 atoms): 20 s on one shared H100.", "rev-vdW-DF2 force constants of an adsorbate by finite differences in our DFT code (85 atoms): 393 s on 16 vCPUs (AMD EPYC)."]}